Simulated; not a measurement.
{"formula": "NiTeF2", "space_group": "R-3m", "property": "plasma frequency and Fermi velocity", "method": {"name": "r²SCAN+U+rVV10 (U = 2.4 eV on Ni)", "program": "The DFT code and BoltzTraP2 26.3.1", "known_error": "In our tests on 28 metals, its plasma frequencies missed the measured ones by 13% in the median and were mostly too high, most of all in the magnets Fe and FeSn, at 1.7 and 2.6 times the measured."}, "notes": ["BoltzTraP2 interpolated the bands from 16779 irreducible k-points. The sums over the Fermi surface are at 300 K, without spin–orbit coupling. The plasma frequency is Drude's, unscreened. All electrons are taken to have one mean free path λ, which isn't calculated. Correlations that make electrons heavier are left out.", "These figures depend on the U, and this method can leave a real Mott insulator metallic.", "These are the figures of the magnetic order that is given, and can change much with that order.", "The remaining notes are on the crystal's structure and ground state.", "r²SCAN+U+rVV10 can choose the wrong magnetic order, or give one to a crystal that really has none."], "caution": "Some of these results are doubtful; see the notes after them.", "values": {"plasma_frequency_eV": 6.43, "rms_fermi_velocity_1e5_m_per_s": 10.7, "resistivity_times_mean_free_path_1e-16_ohm_m2": 15.9, "lowest_plasma_frequency_eV": null, "highest_plasma_frequency_eV": 7.88, "resistivity_times_mean_free_path_along_best_axis_1e-16_ohm_m2": 10.6, "resistivity_times_mean_free_path_along_worst_axis_1e-16_ohm_m2": null, "spin_polarisation_of_current_percent": 0}, "structure": {"cell": {"a": 3.098, "c": 26.896}, "sites": [["Ni", "3a", 0, 0, 0], ["Te", "3b", 0, 0, 0.5], ["F", "6c", 0, 0, 0.3687]], "relaxed_in": "r²SCAN+U+rVV10 (U = 2.4 eV on Ni)", "starting_structure": "a calculated one from the Alexandria database"}, "ground_state": {"method": "r²SCAN+U+rVV10", "program": "dft", "energy_above_hull_meV_per_atom": 240, "magnetic_order": "ferromagnetic", "kind_of_order_is_decided_in_this_method": false}, "notes_on_the_results": {"notes": ["The plasma frequency is 7.88 eV in the ab plane and 0.06 along c, with a root mean square of 6.43.", "The resistivity times λ is 10.6 × 10⁻¹⁶ Ω m² in the ab plane and 70000 along c, with a harmonic mean of 15.9. A product of over 999 isn't given as a value, since it is only rough, and the k-mesh's noise can make it far too low.", "The mean plasma frequency is 4.55 eV for the majority spin and 4.55 eV for the minority spin, which add in squares. In these sums the two spins have 0.13 and 0.13 states per eV and atom, with root-mean-square velocities of 10.6 and 10.7 × 10⁵ m/s. With one relaxation time, the current's spin polarisation is 0%.", "The figures for the poorest direction aren't settled, since a plasma frequency differs by 0.30 eV between the two densest k-meshes that were used.", "The remaining notes are on the crystal's structure and ground state.", "The magnetic order is undecided, since the lowest states are too close to rank with confidence.", "The crystal comes out as a metal with its U, which suits insulators: a U favours moments, and an order of charges or orbitals that would open a gap can be missed."]}, "run_times": {"this_property": ["r²SCAN+U+rVV10 single point with band energies, 28 runs (4 atoms, 6,272 k-points, spin-polarised): from 17 s (bands at 1,291 k-points) to 36 s (bands at 1,290 k-points) on 16 vCPUs, summing to 12 min.", "BoltzTraP2, band interpolation and Boltzmann transport, 4 runs (4 atoms, 4 bands): from 9 s (264 irreducible k-points) to 22 s (1,914 irreducible k-points) on 4 vCPUs (AMD EPYC), summing to 61 s.", "BoltzTraP2, band interpolation and Boltzmann transport, 2 runs (4 atoms, 4 bands): 2.0 min (5,800 irreducible k-points) and 28 min (16,779 irreducible k-points) on 32 vCPUs (AMD EPYC).", "Together these used 19 vCPU-hours."]}}